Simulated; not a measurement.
{"formula": "K3V3O8", "space_group": "P-3m1", "property": "orbital make-up of the electronic states", "method": {"name": "r²SCAN+U (U = 1 eV on V), with Löwdin's projections of the states", "program": "our DFT code", "known_error": "In our tests on eleven compounds of Cr to Ni, VASP's U, which acts on other orbitals than our DFT code's, gave the d states 1 to 9 points more of the valence edge, in one made the lowest empty state another band's, and moved the d states' centre up by up to 0.4 eV and the anion's p down by up to 0.6 in the five where those were compared, while another choice of orbitals often changes a share by 10 to 60% of itself."}, "notes": ["Our DFT code projects the states on free atoms' orbitals, made orthogonal by Löwdin's method, and our own script averages over energy, so counts and shares are approximate.", "A shell's centre is the mean energy of the middle 80% of its filled states, over all its element's atoms, and its marks are the means around their 10% and 90% points. Its count includes its share of the bonds, so a formally empty shell has one too.", "What a shell has below the lowest energy that is counted, as in the 2s bands of N, O and F, is left out, so its count can be short.", "Energies are from the valence-band top, and states are counted down to −12 eV, or −17 for K 3p. A shell may have gaps between its marks, so its centre is a mean and needn't be a level. Weight in a distant band can pull a mark far out, and the centre too.", "The U lowers the filled states of the shell that it acts on and raises the empty ones, so these figures depend on its size.", "The shares of the highest filled and the lowest empty state are means over any states that are degenerate with them. Those within 0.3 eV can differ, since a flatter band nearby can outweigh that state.", "The rest of the states lies in shells that aren't named, such as most elements' outer s, or in no orbital, as between the atoms. Most metals' empty p shells aren't projected on, so their neighbours' counts and shares take in part of that weight.", "The remaining notes are on the crystal's structure and ground state.", "The measured crystal that matches it was made under high pressure, and may be only metastable at normal pressure.", "In our tests on oxides, the gap in r²SCAN with a U missed measured ones by 0.5 eV on average, and was about as often too wide as too narrow.", "r²SCAN+U can choose the wrong magnetic order, or give one to a crystal that really has none."], "caution": "The crystal's structure or ground state is in some doubt; see the notes after the results.", "structure": {"cell": {"a": 5.641, "c": 7.375}, "sites": [["K", "1a", 0, 0, 0], ["K", "2d", "1/3", "2/3", 0.3152], ["V", "1b", 0, 0, 0.5], ["V", "2d", "1/3", "2/3", 0.743], ["O", "2d", "1/3", "2/3", 0.9662], ["O", "6i", 0.1667, 0.8333, 0.6608]], "relaxed_in": "r²SCAN+U (U = 1 eV on V)", "starting_structure": "a measured one from the Crystallography Open Database"}, "values": {"filled_shells": {"K 3p": {"electrons_per_atom": 6.0, "centre_eV": -12.89, "lower_mark_eV": -13.1, "upper_mark_eV": -12.7}, "V 3d": {"electrons_per_atom": 3.0, "centre_eV": -4.02, "lower_mark_eV": -5.4, "upper_mark_eV": -0.3}, "O 2p": {"electrons_per_atom": 4.9, "centre_eV": -3.59, "lower_mark_eV": -5.2, "upper_mark_eV": -2.0}}, "shares_within_0.3_eV_of_the_valence_band_top_percent": {"V 3d": 75, "O 2p": 22, "the rest": 2}, "shares_within_0.3_eV_of_the_conduction_band_bottom_percent": {"V 3d": 85, "O 2p": 13, "the rest": 2}, "shares_of_the_highest_filled_state_percent": {"V 3d": 72, "O 2p": 26, "the rest": 2}, "shares_of_the_lowest_empty_state_percent": {"V 3d": 85, "O 2p": 13, "the rest": 1}}, "ground_state": {"method": "r²SCAN+U", "program": "our DFT code", "energy_above_hull_meV_per_atom": 0, "magnetic_order": "antiferromagnetic"}, "notes_on_the_results": {"notes": ["The highest energy at which K 3p holds most of the states is −12.67 eV, and the next band begins 6.80 eV above that.", "The remaining notes are on the crystal's structure and ground state.", "The electrons with a U may settle in several states, and this is the lowest that a search found in this cell."]}, "run_times": {"this_property": ["Our DFT code, r²SCAN+U single point with density of states (28 atoms, 5×5×5 k-mesh, 12×12×12 k-mesh for the density of states, spin-polarised): 3.1 min on 16 vCPUs (AMD EPYC)."]}}